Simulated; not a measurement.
{"formula": "Ti2CoRhSb2", "space_group": "Pm", "property": "effective masses", "method": {"name": "r²SCAN without spin–orbit coupling or phonons, as the bare bands' conductivity masses, averaged over each edge's carriers at 300 K", "program": "The DFT code and BoltzTraP2 26.3.1", "known_error": "We have no test on the edges of a gap that may lie between d levels, whose masses depend strongly on the functional."}, "notes": ["A carrier's mass is the harmonic mean over directions.", "The distance to the next band is the least at one k-point, among the states within 0.1 eV of the edge.", "Spin–orbit coupling on its heavy atoms can change the masses markedly.", "Coordinates of k are in the reciprocal axes of the conventional cell.", "The remaining notes are on the crystal's structure and ground state.", "r²SCAN puts the magnetic metals Cr, Fe and Co too low in energy beside many of their compounds, so one that has been made can seem unstable, most of all where that element is among its competing phases."], "caution": "The crystal's structure or ground state is in some doubt; see the notes after the results.", "structure": {"cell": {"a": 7.336, "b": 4.224, "c": 14.042, "beta": 99.83}, "sites": [["Ti", "1a", 0, 0, 0], ["Ti", "1a", 0.2436, 0, 0.7512], ["Ti", "1a", 0.492, 0, 0.5024], ["Ti", "1a", 0.7458, 0, 0.2432], ["Ti", "1b", 0.0031, 0.5, 0.5034], ["Ti", "1b", 0.2449, 0.5, 0.2435], ["Ti", "1b", 0.4998, 0.5, 0.0028], ["Ti", "1b", 0.7563, 0.5, 0.7546], ["Co", "1a", 0.1854, 0, 0.5651], ["Co", "1a", 0.6863, 0, 0.0624], ["Co", "1a", 0.9398, 0, 0.8156], ["Co", "1b", 0.1857, 0.5, 0.0611], ["Rh", "1a", 0.4317, 0, 0.3087], ["Rh", "1b", 0.4362, 0.5, 0.8147], ["Rh", "1b", 0.6861, 0.5, 0.5661], ["Rh", "1b", 0.9354, 0.5, 0.3092], ["Sb", "1a", 0.1234, 0, 0.3808], ["Sb", "1a", 0.3706, 0, 0.1181], ["Sb", "1a", 0.6344, 0, 0.8791], ["Sb", "1a", 0.8828, 0, 0.6307], ["Sb", "1b", 0.1179, 0.5, 0.878], ["Sb", "1b", 0.3641, 0.5, 0.6248], ["Sb", "1b", 0.6231, 0.5, 0.3758], ["Sb", "1b", 0.8721, 0.5, 0.1183]], "relaxed_in": "r²SCAN", "starting_structure": "a calculated one from the Open Quantum Materials Database"}, "values": {"electron_mass_mₑ": 2.6, "electron_masses_by_direction_mₑ": {"at 2° from a": 1.7, "along b": 2.2, "at 2° from the normal to the ab plane": 8.3}, "electron_density_of_states_mass_mₑ": 2.5, "effective_density_of_conduction_states_at_300_K_per_cm3": 9.8e+19, "conduction_bottom_at": "zone-boundary point k = (0.5, 0.5, −0.5)", "distance_to_the_next_conduction_band_eV": 0.15, "hole_mass_mₑ": 1.4, "hole_masses_by_direction_mₑ": {"along b": 0.88, "along a": 1.1, "normal to the ab plane": 16}, "hole_density_of_states_mass_mₑ": 2.2, "effective_density_of_valence_states_at_300_K_per_cm3": 7.9e+19, "valence_top_at": "Γ", "distance_to_the_next_valence_band_eV": 0.0}, "ground_state": {"method": "r²SCAN", "program": "dft", "energy_above_hull_meV_per_atom": 13, "magnetic_order": "none"}, "notes_on_the_results": {"notes": ["The remaining notes are on the crystal's structure and ground state.", "Without spin–orbit coupling, a narrow gap in r²SCAN of a compound of Sb, Te, Hg or Tl can be too wide as well as too narrow."]}, "run_times": {"this_property": ["r²SCAN single point with band energies, 6 runs (24 atoms, 60 k-points): from 38 s (bands at 44 k-points) to 3.3 min (bands at 320 k-points) on 16 vCPUs (AMD EPYC), summing to 12 min.", "BoltzTraP2, band interpolation and Boltzmann transport (24 atoms, 16 bands, 603 irreducible k-points): 25 s on 4 vCPUs (AMD EPYC).", "Together these used 3.3 vCPU-hours."]}}